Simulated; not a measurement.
{"formula": "Cs2InTiI6", "space_group": "C2/m", "property": "electric field gradients and quadrupole couplings", "method": {"name": "r²SCAN+U+rVV10 (U = 1.4 eV on Ti)", "program": "dft", "known_error": "In our tests on 74 crystals, none a known magnet or with a U, 83 quadrupole couplings lay typically 10% from the measured ones, but small ones can be far off, and in four salts with nearly degenerate d orbitals Fe's Mössbauer splittings were mostly 1.6 to 3 times too large."}, "notes": ["The gradients are for atoms at rest. Vzz is the tensor's principal value of largest size. A coupling is the size of eQVzz/h, for the isotope's tabulated quadrupole moment Q (Stone, IAEA, INDC(NDS)-0833, 2021). A site's number counts its element's sites in the structure's order.", "Spin–orbit coupling is left out, which can move the gradients at and beside In and I. In our tests it moved some heavy elements' by next to nothing, and Bi's in Bi₂Se₃ by over half.", "The gradients are those of the magnetic state, whose order, uneven filling of the orbitals or slight distortion can give a site a gradient or an asymmetry that the structure's symmetry forbids. Where it makes a site's atoms differ, the largest is given. An NQR line leaves out the hyperfine field of that order, which would split it.", "The remaining notes are on the crystal's structure and ground state.", "The crystal's structure is within 0.1 Å of space group I4/m.", "In our tests on five chlorides and bromides, the gap in r²SCAN with a U was up to 1.5 eV too narrow.", "r²SCAN+U+rVV10 can choose the wrong magnetic order, or give one to a crystal that really has none.", "A U can give moments to a compound with one d electron that really has none, as it does the metal SrVO₃, and VO₂, whose ions really pair.", "With a U, an order of the d orbitals can distort a crystal far more than it really does."], "caution": "The crystal's structure or ground state is in some doubt; see the notes after the results.", "values": {"sites": {"Cs": {"Vzz_1e21_V_per_m2": -2.35, "asymmetry": 0.22, "isotope": "133Cs", "quadrupole_coupling_size_MHz": 0.195, "highest_NQR_line_MHz": 0.041}, "In": {"Vzz_1e21_V_per_m2": 1.25, "asymmetry": 0.04, "isotope": "115In", "quadrupole_coupling_size_MHz": 23.3, "highest_NQR_line_MHz": 3.88}, "Ti": {"Vzz_1e21_V_per_m2": 7.66, "asymmetry": 0.19, "isotope": "49Ti", "quadrupole_coupling_size_MHz": 45.8, "highest_NQR_line_MHz": 9.77}, "I1": {"Vzz_1e21_V_per_m2": 30.3, "asymmetry": 0.15, "Vzz_axis": "along b (towards a neighbouring Ti)", "isotope": "127I", "quadrupole_coupling_size_MHz": 503, "highest_NQR_line_MHz": 150}, "I2": {"Vzz_1e21_V_per_m2": 31.1, "asymmetry": 0.08, "Vzz_axis": "towards a neighbouring Ti", "isotope": "127I", "quadrupole_coupling_size_MHz": 517, "highest_NQR_line_MHz": 155}, "I3": {"Vzz_1e21_V_per_m2": 30.3, "asymmetry": 0.09, "Vzz_axis": "towards a neighbouring Ti", "isotope": "127I", "quadrupole_coupling_size_MHz": 504, "highest_NQR_line_MHz": 151}}}, "structure": {"cell": {"a": 11.883, "b": 12.339, "c": 8.4, "beta": 134.82}, "sites": [["Cs", "4g", 0, 0.2501, 0], ["In", "2c", 0, 0, 0.5], ["Ti", "2d", 0, 0.5, 0.5], ["I", "4h", 0, 0.2671, 0.5], ["I", "4i", 0.219, 0, 0.4014], ["I", "4i", 0.3162, 0, 0.0356]], "relaxed_in": "r²SCAN+U+rVV10 (U = 1.4 eV on Ti)", "starting_structure": "a calculated one from the Open Quantum Materials Database"}, "ground_state": {"method": "r²SCAN+U+rVV10", "program": "dft", "energy_above_hull_meV_per_atom": 38, "magnetic_order": "antiferromagnetic"}, "notes_on_the_results": {"notes": ["By Löwdin's projections, I1's p orbital along the axis of Vzz holds 1.65 electrons, and the two across it 1.86 each on average; I2's p orbital along the axis of Vzz holds 1.64 electrons, and the two across it 1.85 each on average; I3's p orbital along the axis of Vzz holds 1.64 electrons, and the two across it 1.85 each on average. These counts move charge from anions to cations, so they compare only between sites with like neighbours, and to about 0.03 electron. In our tests such counts followed large changes of a gradient, but not always those of about 10%.", "The remaining notes are on the crystal's structure and ground state.", "The crystal's relaxation began in space group Fm-3m with 10 atoms in the primitive cell, and didn't keep that symmetry.", "The electrons with a U may settle in several states, and this is the lowest that a search found in this cell."]}, "run_times": {"this_property": ["r²SCAN+U+rVV10 single point with electric field gradients (20 atoms, 60 k-points, spin-polarised): 2.4 min on 16 vCPUs (Intel Xeon).", "r²SCAN+U+rVV10 single point (20 atoms, 60 k-points, spin-polarised): 2.8 min on 16 vCPUs (Intel Xeon).", "Together these used 82 vCPU-minutes."]}}